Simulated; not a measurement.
{"formula": "BaGaGeH", "space_group": "P3m1", "property": "phonon spectrum", "method": {"name": "harmonic phonons by finite displacements in r²SCAN", "program": "The DFT code for the forces and phonopy 4.13 for the interpolation, with our own scripts for the force constants and sums", "known_error": "In our tests of r²SCAN on insulators without moments, the highest optical frequency at Γ, without any longitudinal shift, was typically 1.3% from the measured one (91 crystals) and the entropy at 298 K 1.2% (62), with nine in ten within about 6 and 4%, but one soft polar mode was 30% too low."}, "notes": ["The force constants are from frozen waves at 8 distinct wavevectors, on a superlattice that is at least 10 Å across.", "The LO–TO splitting is from Born charges and ε∞ found by perturbation theory with r²SCAN.", "The optical frequencies at Γ are without the shift of the longitudinal modes.", "The sums over the modes are given whether or not the crystal survives to each temperature, and leave out anharmonicity and thermal expansion.", "An instability between the calculated wavevectors could be missed, as could a weak one to a uniform strain.", "The Debye temperature is that of a Debye spectrum with the same mean frequency, and can lie far from the usual one, which rests on the sound waves.", "The dispersion's lines are in the reciprocal axes of the conventional cell, and run from Γ up to the wave that doubles the primitive cell. A point with * is interpolated, which is least sure for the lowest branches, and can make a real mode imaginary. At ζ = 0 the longitudinal modes have their shift for that direction."], "structure": {"cell": {"a": 4.326, "c": 5.252}, "sites": [["Ba", "1a", 0, 0, 0], ["Ga", "1b", "1/3", "2/3", 0.4523], ["Ge", "1c", "2/3", "1/3", 0.5525], ["H", "1b", "1/3", "2/3", 0.1246]], "relaxed_in": "r²SCAN", "starting_structure": "a calculated one from the Materials Project"}, "values": {"has_imaginary_modes": false, "highest_frequency_cm-1": 1305, "optical_frequencies_at_gamma_cm-1": [101, 101, 110, 151, 230, 230, 863, 863, 1207], "highest_longitudinal_frequency_at_gamma_cm-1": 1287, "frequencies_at_zone_boundary_cm-1": {"L": [63, 63, 95, 108, 108, 139, 190, 200, 211, 870, 900, 1212], "A": [69, 69, 80, 80, 96, 106, 157, 232, 232, 882, 882, 1305], "M": [77, 79, 85, 100, 110, 145, 188, 200, 213, 876, 912, 1216]}, "dispersion_cm-1": {"(ζ, 0, 0)": {"ζ = 0": [0, 0, 0, 101, 104, 110, 151, 230, 240, 863, 903, 1207], "ζ = 1/8*": [28, 30, 52, 102, 105, 110, 151, 226, 238, 865, 911, 1210], "ζ = 1/4": [53, 55, 88, 104, 107, 115, 155, 218, 231, 870, 921, 1215], "ζ = 3/8*": [71, 72, 87, 103, 110, 137, 170, 213, 216, 875, 917, 1216], "ζ = 1/2": [77, 79, 85, 100, 110, 145, 188, 200, 213, 876, 912, 1216]}, "(ζ, ζ, 0)": {"ζ = 0": [0, 0, 0, 101, 104, 110, 151, 230, 240, 863, 903, 1207], "ζ = 1/6*": [48, 74, 93, 100, 114, 118, 156, 217, 225, 871, 921, 1215], "ζ = 1/4": [61, 76, 93, 111, 124, 138, 166, 199, 216, 874, 907, 1212], "ζ = 1/3*": [66, 67, 91, 123, 126, 138, 175, 183, 214, 878, 893, 1209], "ζ = 1/2": [77, 79, 85, 100, 110, 145, 188, 200, 213, 876, 912, 1216]}, "(0, 0, ζ)": {"ζ = 0": [0, 0, 0, 101, 101, 137, 152, 230, 230, 863, 863, 1287], "ζ = 1/8*": [21, 21, 29, 100, 100, 135, 153, 231, 231, 866, 866, 1289], "ζ = 1/4*": [41, 41, 57, 95, 95, 128, 155, 231, 231, 872, 872, 1296], "ζ = 3/8*": [58, 58, 81, 87, 87, 117, 156, 232, 232, 879, 879, 1302], "ζ = 1/2": [69, 69, 80, 80, 96, 106, 157, 232, 232, 882, 882, 1305]}}, "density_of_states": {"bin_width_cm-1": 100, "percent_of_modes": [27, 33, 15, 0, 0, 0, 0, 0, 11, 5, 0, 0, 8, 0]}, "mean_frequency_cm-1": 347, "mean_frequency_by_element_cm-1": {"Ba": 89, "Ga": 154, "Ge": 147, "H": 996}, "debye_temperature_of_the_mean_frequency_K": 665, "widest_gap_cm-1": 623, "branch_groups": [{"branches": 9, "range_cm-1": [0, 240], "kinetic_energy_percent": {"Ba": 33, "Ge": 33, "Ga": 33}}, {"branches": 2, "range_cm-1": [863, 921], "kinetic_energy_percent": {"H": 100}}, {"branches": 1, "range_cm-1": [1204, 1305], "kinetic_energy_percent": {"H": 99}}], "zero_point_energy_meV_per_atom": 64.5, "vibrational_free_energy_meV_per_atom": {"50 K": 64, "100 K": 60, "200 K": 41, "298 K": 14, "600 K": -105, "1000 K": -318}, "vibrational_entropy_J_per_K_mol_atoms": {"50 K": 4.1, "100 K": 11.8, "200 K": 22.8, "298 K": 30.2, "600 K": 44.8, "1000 K": 56.7}, "isochoric_heat_capacity_J_per_K_mol_atoms": {"50 K": 7.9, "100 K": 14.0, "200 K": 17.6, "298 K": 19.3, "600 K": 22.5, "1000 K": 23.9}, "isochoric_specific_heat_at_298_K_J_per_g_K": 0.275, "mean_on_site_force_constant_N_per_m": {"Ba": 77, "Ga": 124, "Ge": 109, "H": 61}, "rms_displacement_along_one_axis_at_298_K_Å": {"Ba": 0.097, "Ga": 0.092, "Ge": 0.094, "H": 0.152}, "rms_displacement_along_one_axis_at_0_K_Å": {"Ba": 0.039, "Ga": 0.044, "Ge": 0.044, "H": 0.134}, "rms_displacement_by_axis_at_298_K_Å": {"Ba": {"c": 0.105, "perpendicular to c": 0.092}, "Ga": {"c": 0.098, "perpendicular to c": 0.089}, "Ge": {"c": 0.11, "perpendicular to c": 0.084}, "H": {"c": 0.146, "perpendicular to c": 0.155}}}, "ground_state": {"method": "r²SCAN", "program": "dft", "energy_above_hull_meV_per_atom": 0, "magnetic_order": "none"}, "notes_on_the_results": {"notes": ["The zone's boundary is listed only where a wave doubles the cell. The softest mode there has 68% of its kinetic energy on Ba, 16% on Ga and 15% on Ge. Ba moves furthest.", "The remaining notes are on the crystal's structure and ground state.", "At its size, the gap in r²SCAN is typically 20 to 40% too narrow, by our tests, and can be under half the real one."]}, "run_times": {"this_property": ["r²SCAN single point, 9 runs (4 atoms, 864 k-points): 31 to 52 s each on 4 vCPUs (AMD EPYC), summing to 5.2 min.", "r²SCAN single point, 48 runs: from 13 s (8 atoms, 432 k-points) to 32 s (16 atoms, 216 k-points) on 16 vCPUs (AMD EPYC), summing to 18 min.", "r²SCAN DFPT permittivity and Born charges with their ground state (4 atoms, 525 k-points, 1,029-point k-mesh for the density and further k-points of its own for the field's response): 25 s on 16 vCPUs (AMD EPYC).", "phonopy, phonon spectrum and thermal properties from given force constants (4 atoms): 2 s on 4 vCPUs (Intel Xeon).", "phonopy, phonon density of states from given force constants (4 atoms): 1 s on 4 vCPUs (Intel Xeon).", "phonopy, phonon dispersion from given force constants (4 atoms): 1 s on 4 vCPUs (Intel Xeon).", "Together these used 5.2 vCPU-hours."]}}